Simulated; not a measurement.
{"formula": "BaZnAlF7", "space_group": "P2_1/c", "property": "electric field gradients and quadrupole couplings", "method": {"name": "r²SCAN", "program": "dft", "known_error": "In our tests on 74 crystals, 83 quadrupole couplings of various elements lay typically 10% from the measured ones, and within 25% four times in five, though small ones can be far off."}, "notes": ["The gradients are for atoms at rest. Vzz is the tensor's principal value of largest size. A coupling is the size of eQVzz/h, for the isotope's tabulated quadrupole moment Q (Stone, IAEA, INDC(NDS)-0833, 2021). A site's number counts its element's sites in the structure's order.", "The remaining notes are on the crystal's structure and ground state.", "The gap of a halide in r²SCAN is typically 25 to 35% too narrow, by our tests."], "caution": "Some of these results are doubtful; see the notes after them.", "values": {"sites": {"Ba": {"Vzz_1e21_V_per_m2": 6.56, "asymmetry": 0.8, "isotope": "137Ba", "quadrupole_coupling_size_MHz": 37.4, "highest_NQR_line_MHz": 20.6}, "Zn": {"Vzz_1e21_V_per_m2": 2.19, "asymmetry": 0.6, "isotope": "67Zn", "quadrupole_coupling_size_MHz": 6.46, "highest_NQR_line_MHz": 1.83}, "Al": {"Vzz_1e21_V_per_m2": 0.76, "asymmetry": 0.33, "Vzz_axis": "towards a neighbouring F", "isotope": "27Al", "quadrupole_coupling_size_MHz": 2.71, "highest_NQR_line_MHz": 0.796}, "F1": {"Vzz_1e21_V_per_m2": 7.53, "asymmetry": 0.26}, "F2": {"Vzz_1e21_V_per_m2": 7.56, "asymmetry": 0.26}, "F3": {"Vzz_1e21_V_per_m2": -5.92, "asymmetry": 0.59}, "F4": {"Vzz_1e21_V_per_m2": 4.98, "asymmetry": 0.29}, "F5": {"Vzz_1e21_V_per_m2": 8.65, "asymmetry": 0.43}, "F6": {"Vzz_1e21_V_per_m2": 5.58, "asymmetry": 0.53}, "F7": {"Vzz_1e21_V_per_m2": 8.96, "asymmetry": 0.57}}}, "structure": {"cell": {"a": 5.306, "b": 10.672, "c": 8.968, "beta": 94.69}, "sites": [["Ba", "4e", 0.2229, 0.1681, 0.0417], ["Zn", "4e", 0.1867, 0.563, 0.1136], ["Al", "4e", 0.3091, 0.6216, 0.7367], ["F", "4e", 0.0223, 0.5263, 0.7287], ["F", "4e", 0.1175, 0.7358, 0.2086], ["F", "4e", 0.1557, 0.0952, 0.4976], ["F", "4e", 0.2894, 0.594, 0.5355], ["F", "4e", 0.3269, 0.6494, 0.9343], ["F", "4e", 0.4117, 0.2106, 0.7802], ["F", "4e", 0.4966, 0.0223, 0.2611]], "relaxed_in": "r²SCAN", "starting_structure": "a guess, made by putting other elements into another crystal's structure, and relaxing or resizing it with learned potentials"}, "ground_state": {"method": "r²SCAN", "program": "dft", "energy_above_hull_meV_per_atom": 0, "magnetic_order": "none"}, "notes_on_the_results": {"notes": ["By Löwdin's projections, Al's p orbital along the axis of Vzz holds 0.37 electrons, and the two across it 0.38 each on average. These counts move charge from anions to cations, so they compare only between sites with like neighbours, and to about 0.03 electron. In our tests an imbalance of under 0.2 electron followed the gradient poorly.", "Where the asymmetry is near 1, Vzz's sign and axis say little."]}, "run_times": {"this_property": ["r²SCAN single point with electric field gradients (40 atoms, 84 k-points): 20 s on 16 vCPUs (AMD EPYC).", "r²SCAN single point (40 atoms, 84 k-points): 24 s on 16 vCPUs (AMD EPYC).", "Together these used 12 vCPU-minutes."]}}